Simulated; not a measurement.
{"formula": "Sr2RhTaO6", "space_group": "Fm-3m", "property": "dielectric response", "method": {"name": "r²SCAN perturbation theory, at 0 K", "program": "dft", "known_error": "In our tests against measurements, in r²SCAN, electronic permittivities over 5, in transition metals' compounds, were typically 16% too high (12 crystals)."}, "notes": ["The indices and the reflectance, at normal incidence, hold well below the gap and above the vibrations, and the polarisability is by Clausius and Mossotti's relation.", "Tensors have x along a and y in the plane of a and b, and a Born tensor is that of the atom at its site's listed position, with a row for each direction of the field.", "The listed frequencies are harmonic, at Γ and transverse, with each degenerate set given once, and a negative one is imaginary. Stability away from Γ wasn't calculated.", "The values leave out spin–orbit coupling.", "The remaining notes are on the crystal's structure and ground state.", "In our tests on compounds of Rh, Ir, Pd, Pt or Au with oxygen or a halogen, the gap in r²SCAN was typically 30 to 50% narrower than HSE06's, which may itself be too wide."], "caution": "Some of these results are doubtful; see the notes after them.", "structure": {"cell": {"a": 7.953}, "sites": [["Sr", "8c", 0.25, 0.25, 0.25], ["Rh", "4a", 0, 0, 0], ["Ta", "4b", 0.5, 0.5, 0.5], ["O", "24e", 0.2529, 0, 0]], "relaxed_in": "r²SCAN", "starting_structure": "a calculated one from the Alexandria database"}, "values": {"static_permittivity": null, "electronic_permittivity": 5.56, "ionic_permittivity": null, "refractive_index": 2.36, "principal_refractive_indices": [2.358, 2.358, 2.358], "birefringence": 0.0, "reflectance_below_the_gap": 0.164, "electronic_polarisability_Å3_per_formula_unit": 18.1, "static_permittivity_tensor": null, "electronic_permittivity_tensor": [[5.56, 0, 0], [0, 5.56, 0], [0, 0, 5.56]], "born_charges_e": [{"site": "Sr", "mean": 2.62}, {"site": "Rh", "mean": 2.67}, {"site": "Ta", "mean": 8.16}, {"site": "O", "mean": -2.68, "tensor": [[-5.0, 0, 0], [0, -1.52, 0], [0, 0, -1.52]]}], "infrared_active_frequencies_cm-1": [109, 259, 348, 618], "permittivity_that_each_adds": null, "other_optical_frequencies_cm-1": [-126, 117, 273, 389, 761, 874], "highest_polar_longitudinal_frequency_cm-1": 791}, "ground_state": {"method": "r²SCAN", "program": "dft", "energy_above_hull_meV_per_atom": 9, "magnetic_order": "none"}, "notes_on_the_results": {"notes": ["The static permittivity is too unsure to count as a result. A vibration at Γ is imaginary, at 126i cm⁻¹, so in r²SCAN the crystal would distort, unless zero-point motion or heat holds it. The ions' response holds only at a minimum. Moving the atoms along the vibration at 126i cm⁻¹ would lower the space group to I4/m, R-3 or C2/m, or further, depending on how its components are combined. As calculated, the static permittivity would be 24.6.", "The lowest optical vibration's kinetic energy is 100% O, and the highest one's 100% O.", "The structure's symmetry forbids piezoelectricity.", "The remaining notes are on the crystal's structure and ground state.", "The crystal lies 9 meV per atom above another structure of this formula, one from our own calculations in space group P2_1/c."]}, "run_times": {"this_property": ["r²SCAN DFPT Γ-point phonons, permittivity and Born charges with their ground state (10 atoms, 5×5×5 k-mesh, further k-points of its own for the field's response): 58 s on 16 vCPUs (Intel Xeon)."]}}